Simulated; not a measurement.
{"formula": "Fe2Pd2Pt", "space_group": "Immm", "property": "magnetocrystalline anisotropy and orbital moments", "method": {"name": "r²SCAN with spin–orbit coupling, in the projected form, by second variation, summed by tetrahedra", "program": "dft", "known_error": "On 20 ferromagnetic metals in our tests, given their measured structures and orders, it had the measured easy direction for 16 and the anisotropy constant within a factor of two for 10, but another order can reverse its sign. r²SCAN has no unique form for spins that can tilt. On 60 random magnets with small cells, in the DFT code but with smearing, older PAW data and coarser k-meshes, the spin–orbit part in its multicollinear form, which we trust less, differed from the projected form's by a median of 21%, and had the other sign for 6. In the projected form, second variation came within 10% of self-consistent runs for 56 of the 58 of those that had both."}, "notes": ["The anisotropy field is 2K/M, the magnetic hardness is √(K/μ₀M²), and the bound on the energy product is for a coercivity as large as that field.", "With so heavy an element, second variation can be a third off a self-consistent result.", "The anisotropy is for 0 K, and includes the dipolar energy. We haven't tested the orbital moments against measurements.", "The remaining notes are on the crystal's structure and ground state.", "r²SCAN puts the magnetic metals Cr, Fe and Co too low in energy beside many of their compounds, so one that has been made can seem unstable, most of all where that element is among its competing phases.", "r²SCAN can give a metal moments that are too large, or that the real one lacks, and can choose the wrong order."], "structure": {"cell": {"a": 2.747, "b": 3.642, "c": 14.084}, "sites": [["Fe", "4i", 0, 0, 0.3977], ["Pd", "4i", 0, 0, 0.1954], ["Pt", "2a", 0, 0, 0]], "relaxed_in": "r²SCAN", "starting_structure": "a calculated one from the Alexandria database"}, "values": {"anisotropy_constant_MJ_per_m3": 1.23, "anisotropy_energy_meV_per_magnetic_atom": 0.27, "easy_axis": "a", "hard_axis": "c", "direction_is_clear_of_the_k_point_error": true, "anisotropy_field_T": 2.5, "magnetic_hardness_parameter": 1.0, "bound_on_the_energy_product_kJ_per_m3": 306, "spin_magnetisation_T": 1.24, "orbital_moments_μB": {"spins along a": {"Fe": 0.061, "Pd": 0.027, "Pt": 0.105}, "spins along b": {"Fe": 0.068, "Pd": 0.021, "Pt": 0.105}}}, "ground_state": {"method": "r²SCAN", "program": "dft", "energy_above_hull_meV_per_atom": 13, "magnetic_order": "ferromagnetic"}, "notes_on_the_results": {"notes": ["Spin–orbit coupling is added to the collinear state by second variation. In r²SCAN the spin moments within atomic spheres are Fe 3.37, Pd 0.32, Pt 0.42 μB. The magnetic atoms are taken to be those of Fe.", "The easiest direction is a. Spins along b cost 0.271 meV per magnetic atom more, and along c, the hardest, 0.324. The barrier between the first two is K = 1.23 MJ/m³, to within about 0.12 from the k-points and how they are summed.", "In meV per magnetic atom, the energy along b less that along a is made of +0.181 from spin–orbit coupling in second variation with smearing, +0.051 from removing the smearing and +0.039 from the dipolar fields between the atoms (without a sample's shape). Half the change in each element's spin–orbit energy is Fe +0.121, Pd −0.294, Pt +0.319. That splits what two elements cause together equally between them, and would add up to the first part if second order were exact.", "Orbital moments are means over a site's atoms, projected on orthogonalised (Löwdin) atomic orbitals, in second variation, and positive where parallel to the atom's spin.", "The dipolar part is summed over the spin density of the run without spin–orbit coupling. It leaves out each atom's field on itself, taking an atom to be all the points that lie nearest to it. With touching spheres as the atoms, it would be +0.037 meV per magnetic atom, in place of +0.039.", "In its projected form, r²SCAN sees the spin density only along the direction that is being tested, so a tilt of the spins away from that direction has no exchange field.", "The finest k-mesh has 18,225 points. The directions' energies are summed on it by tetrahedra, which have no smearing but converge more slowly with the k-mesh. The density, the spin and orbital moments and the elements' shares have a Gaussian smearing of 0.1 eV. The PAW data and the cutoff, of 627 eV, are the defaults of the DFT code."]}, "run_times": {"this_property": ["r²SCAN single point (5 atoms, 675 k-points, spin-polarised): 49 s on 4 vCPUs (Intel Xeon).", "NumPy and SciPy, dipolar sum over the spin density: 4 s on 4 vCPUs (Intel Xeon).", "r²SCAN single point with force-theorem magnetic anisotropy, continued from the converged state, 2 runs (5 atoms, 675 k-points, spin-polarised): 6.2 min (5,400-point k-mesh for the non-self-consistent bands) and 14 min (18,225-point k-mesh for the non-self-consistent bands) on 4 vCPUs (Intel Xeon).", "Together these used 86 vCPU-minutes."]}}